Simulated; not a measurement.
{"formula": "Ba4Nb2O9", "space_group": "P6_3/m", "property": "vacancy", "of": {"defect": "Nb vacancy", "charge": 0}, "method": {"name": "r²SCAN supercell, relaxed in a fixed cell", "program": "dft", "known_error": "In 25 pure metals the vacancy's energy was 0.3 eV from the measured one on average and up to 1.1 eV off, and five vacancies other than O's in compounds with a gap were 0.2 to 1.1 eV too low; no alloy or metallic compound was checked, and of magnetic compounds only two oxides, whose O vacancies were 0.3 and 0.9 eV too high."}, "notes": ["It is in a supercell of 90 atoms that repeats every 10.5 Å.", "In the compound the chemical potential of Nb is at most its element's, and wherever it is lower, the vacancy costs less by as much.", "Only the neutral defect was calculated, though in a crystal with a gap a charged one may cost less.", "The remaining notes are on the crystal's structure and ground state.", "In a wide-gap oxide of Ti, V, Nb, Ta, Mo or W, the gap in r²SCAN is typically 0 to 15% below the measured edge of absorption, by our tests."], "caution": "Some of these results are doubtful; see the notes after them.", "values": {"formation_energy_with_its_atom_put_in_its_element_eV": 13.41, "the_same_with_no_atom_moved_eV": 17.97, "element_as": "bcc Nb (space group Im-3m)", "change_of_net_moment_muB": 1.0}, "structure": {"cell": {"a": 6.089, "c": 16.547}, "sites": [["Ba", "2a", 0, 0, 0.25], ["Ba", "2b", 0, 0, 0], ["Ba", "4f", "1/3", "2/3", 0.1351], ["Nb", "4f", "1/3", "2/3", 0.6591], ["O", "6h", 0.4733, 0.0431, 0.25], ["O", "12i", 0.1101, 0.3553, 0.6088]], "relaxed_in": "r²SCAN", "starting_structure": "a calculated one from the Materials Project"}, "ground_state": {"method": "r²SCAN", "program": "dft", "energy_above_hull_meV_per_atom": 0, "magnetic_order": "none"}, "notes_on_the_results": {"notes": ["Relaxing moves the nearest atoms: 6 O by between 0.43 Å inwards and 0.45 Å outwards. That counts only the distance from the site, and the whole move is up to 1.82 Å. The distances that shorten by 0.4 Å or more, to under 3.6 Å, are 2 O–O from 2.93 to 1.35 Å, 2 Ba–O from 4.38 to 3.05 Å, 1 Ba–O from 4.66 to 3.05 Å, 1 Ba–O from 3.49 to 3.08 Å, 1 Ba–O from 4.38 to 3.38 Å, 1 Ba–O from 4.66 to 3.42 Å and 7 more, which may include new bonds.", "The crystal's gap in r²SCAN is 4.12 eV, and the vacancy leaves 6.0 electrons in it, about 0.4 eV above the valence band, and 1.0 empty states in it, about 0.7 eV above the valence band. Further filled levels lie up to about 0.2 eV above the valence band.", "Many real oxides, nitrides and halides trap a hole on one or two anions beside a cation's vacancy, and a functional without exact exchange tends to spread it. So such a vacancy's empty levels may lie much deeper in the gap, and nothing here shows that it is a shallow acceptor.", "A learned potential (PET-OMat) gave DFT its first guess. It also pushed the atoms around this vacancy to look for other minima, and the lowest that it reached in that way led DFT to the form that counts. Such a search can miss a still lower one. Six further starting structures for DFT had a new bond or two between the vacancy's anions. Those gave no clearly lower form. Also relaxed: the same site from a starting structure with bonded anions, 0.59 eV higher (its largest move is O's 1.77 Å, its shortest new contact is O–O at 1.39 Å and its highest filled level lies about 0.7 eV above the valence band); the same site from a starting structure with bonded anions, 0.67 eV higher (its largest move is O's 1.81 Å, its shortest new contact is O–O at 1.39 Å and its highest filled level lies about 0.6 eV above the valence band); the same site from a starting structure with bonded anions, 1.96 eV higher (its largest move is Ba's 1.60 Å, its shortest new contact is O–O at 1.34 Å and its highest filled level lies about 0.5 eV above the valence band); the same site from a starting structure with bonded anions, 2.05 eV higher; the same site from a starting structure with bonded anions, 2.15 eV higher; the same site from the undistorted crystal, 3.82 eV higher."]}, "run_times": {"this_property": ["The learned potential PET-OMat, relaxations of a supercell with a vacancy (89 atoms, 1 defect position): 5.3 min on 16 vCPUs (Intel Xeon).", "r²SCAN relaxation in a fixed cell, 17 runs (2×2×2 k-mesh): from 80 s (90 atoms, 7 steps) to 9.8 min (89 atoms, spin-polarised, 30 steps) on 16 vCPUs, summing to 73 min.", "r²SCAN single point, 18 runs (89 atoms, spin-polarised): from 41 s (2×2×2 k-mesh) to 2.8 min (18 k-points) on 16 vCPUs (AMD EPYC), summing to 28 min.", "r²SCAN single point, 2 runs (30 atoms): 16 s (24 k-points) and 22 s (54 k-points) on 4 vCPUs (AMD EPYC).", "Together these used 28 vCPU-hours.", "Its runs, timed or not, include those on the perfect crystal, but not any shared ones behind its element's energy."]}}